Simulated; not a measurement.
{"reaction": "[VO₂Cl(H₂O)₃] + Cl⁻ + H⁺ ⇌ [VOCl₂(OH)(H₂O)₂] + H₂O", "what": "Exchange of hydroxide, oxide or water for Cl⁻, and a proton, to give V(V) with 2 × chloride, at a net charge of 0", "ligand": {"name": "chloride", "as_a_neutral_molecule": "HCl", "SMILES_without_its_movable_protons,_and_with_its_donors_numbered": "[Cl-:1]"}, "about": "An equilibrium in water at 25 °C and infinite dilution, of the sort that decides what wet etches, cleans and polishes dissolve and keep in solution. A complex here has one central atom, and is given in its lowest form found, with whatever number of bound waters that has. Ions and ligands are crossed to fill series, so many of these species would really precipitate, polymerise or react further, or form too slowly to be seen, and none of that is considered.", "series": ["Exchange of hydroxide, oxide or water for Cl⁻, and a proton, to give M(V) with 2 × chloride, at a net charge of 0", "Exchange of hydroxide, oxide or water for L, with a charge of −1, and a proton, to give V(V) with 2 × L, at a net charge of 0", "Exchange of hydroxide, oxide or water for Cl⁻, and a proton, to give V(V) with n × chloride, at a net charge of 0", "Exchange of hydroxide, oxide or water for Cl⁻, and a proton, to give V(V) with 2 × chloride, at a net charge of q"], "method": {"solvent": "There are two models of the water, both inside a continuum. The fuller one gives each solute 12 explicit outer waters, beyond any that are bound to its centre. The other has no outer waters. The continuum has no hydrogen bonds, and hydrates small or highly charged ions too weakly, so without outer waters a reaction that neutralises charge is often too favourable by many powers of ten.", "structures": "The learned potential OrbMol-v2, with a cheap continuum and corrections from DFT, searched the number of bound waters, the donors, the protons' places, the shape and the conformation. The lowest forms were then relaxed in B3LYP-D4 by PySCF, in C-PCM water with SMD's radii, with def2-SVP on H to F, def2-TZVP on heavier atoms (less the main groups' f functions), and diffuse functions on N, chalcogens and halogens. They were ranked by their free energy in ωB97M-V, the main method, less 8 kJ/mol for each bound water, which is our estimate of its gain from outer waters. The lowest was given outer waters, as were any close second and any likely form with one or two more bound waters, which may last only among outer ones. The lowest of those was then taken, by that method and the potential's vibrations, or by DFT's own where those were in doubt. It's used in every method. The model with no outer waters uses the form from which that cluster was begun, which needn't be its own lowest. Except under its clusters, a species is described below as it is with no outer waters.", "outer_waters": "The learned potential searched about 250 arrangements of the outer waters on that form, and B3LYP-D4 relaxed the whole of the likeliest cluster in which the solute keeps its protons and ligands. Its vibrations are from one-sided differences of DFT's forces, less the potential's estimate of their anharmonic error. A solute X has the chemical potential of X(H₂O)₁₂, less that of (H₂O)₁₂ at a twelfth of the liquid's concentration. One minimum so stands for the liquid's many arrangements. Bound waters may come off as it relaxes, which leaves more than 12 outer ones, and those further ones are subtracted at water's own chemical potential. The solute's conformation isn't searched again among the waters, so it may keep an inner hydrogen bond that they would really open. A free ligand, or an ion with only water's ligands, usually has the mean of two or three independent searches. Any CCSD(T) value with outer waters is ωB97M-V's, plus what CCSD(T) changes in the reaction without them, in which each proton is for this counted as H₃O⁺ less H₂O. There is none if a species has another form among the waters.", "free_energies": "All methods share the terms for nuclear motion: a rigid rotor with B3LYP-D4's unscaled harmonic vibrations, from differences of its forces, with Grimme's free-rotor entropy for modes under about 100 cm⁻¹. Small imaginary wavenumbers, which waters' nearly free turns often give, count as real. The terms include the spin's multiplicity and the symmetry number, which for a complex and its clusters is that of its donors on the nearest ideal polyhedron, halved if it's chiral and its ligand isn't. A linear complex has the whole molecule's, if that is larger. Other forms, conformers and orbital degeneracy aren't counted. Solutes are at 1 mol/L, and water is the pure liquid.", "stand_ins": "So it searched again, with a closed-shell element standing in for the centre, for the outer waters of [VO₂Cl(H₂O)₃], and for the outer waters of [VOCl₂(OH)(H₂O)₂]. DFT relaxed both results with the real element, and the second was taken if it was clearly lower or a new form.", "energies": "Final energies are single points by PySCF, in the def2-TZVPD basis with density fitting, in SMD's continuum of water at 25 °C, with SMD18's radii for Br and I and at least 2 Å for each metal. Elements past Kr have def2's scalar-relativistic core potentials, and there is no other relativity, no spin–orbit coupling and no counterpoise correction. The second continuum is C-PCM, with 1.2 times the van der Waals radii (1.32 Å for H, and at least 2.4 Å for metals) and no surface tensions. The values in a vacuum are on the same structures. There most ions with two or more negative charges don't bind their last electrons, which only the basis holds in. CCSD(T) is a composite estimate of its basis limit in a vacuum, with ωB97M-V's solvation energy added: Hartree–Fock in quadruple zeta, MP2's correlation extrapolated from triple and quadruple zeta (both by PySCF), and Psi4's DLPNO-CCSD(T) less its local MP2 in triple zeta, with its normal cut-offs, but for a tight one on pairs and looser ones on triples. The bases are jun-cc-pV(n+d)Z for H, B to F and Al to Cl, cc-pwCVnZ for the d block, and aug-cc-pwCVnZ less its highest diffuse shell for the heavier p block, with core potentials from Cu on. The d block's outer cores and the heavier p block's d shells are correlated, and other cores are frozen. On 14 small reactions of ours, the local approximation was 0.014 eV (0.6% of their mean size) from canonical CCSD(T) on average, and at most 0.04 eV (3%), and bound every complex a little too weakly. The local approximation can err more for a metal's oxo ions than for other species. On seven such reactions it was within 0.04 eV of canonical CCSD(T) for four, and off by 1.0, 2.2 and 2.3 powers of ten for the rest, the last being for HMnO₄'s pKa with no outer waters, which it puts at −2.0 against the canonical −4.3 (about 50% off).", "water": "With outer waters, a water molecule's chemical potential is the step from (H₂O)₁₂ to (H₂O)₁₃, by the means of about 16 searches of each. Without them, it's that of one molecule in the continuum, at 55.34 mol/L.", "protons": "With outer waters, the proton's chemical potential is calculated, as the step from (H₂O)₁₂ to H⁺(H₂O)₁₂. Without them it isn't calculated: its hydration free energy is −1112.5 kJ/mol, which Tissandier and colleagues derived from measurements (as given by Kelly, Cramer and Truhlar, J. Phys. Chem. B 111, 408).", "properties": "Charges, spins and Wiberg's bond orders are of ωB97M-V's orbitals in SMD, in intrinsic atomic orbitals that are built on the free atoms' Hartree–Fock orbitals. The frontier levels are that calculation's too, where the lowest empty one is often a diffuse state, and the dipole is about the centre of mass.", "tests": "Of 464 species that were searched again with twice the starts, 13 came out over 14 kJ/mol lower with outer waters, which is 2.5 powers of ten in a constant, and 13 as much higher. The largest fall was 25 kJ/mol. Of 925 searches of outer waters on ions that had several, 1 ended over 25 kJ/mol above their middle one, or the lower of two. Such a stray is left out, but wouldn't be noticed in a complex with a ligand, which nearly always has only one. In 189 reactions with no outer waters, ωB97M-V/def2-QZVPPD was 2.9 kJ/mol from the main method on average (4.2% of their free energies' mean size). In 189 reactions with no outer waters, ωB97M-V by Psi4 was 0.9 kJ/mol from the main method on average (1.3% of their free energies' mean size).", "runs": "The runs below include those on rival forms, whose warnings needn't apply to the forms that are used."}, "results": [{"model": "with 12 outer waters", "equation": "[VO₂Cl(H₂O)₃] + Cl⁻ + H⁺ ⇌ [VOCl₂(OH)(H₂O)₂] + H₂O", "known_error": "We found too few measured constants of this sort to check it. As a rough guide, this is the check of our binding constants. Against 553 binding constants that were measured, or follow from measured constants, ωB97M-V's values with 12 outer waters were 2.5 powers of ten off on average (50% of their mean size), with a mean error of +1.8.", "scatter": "Independent searches of one solute's outer waters scatter by about 6 kJ/mol, which here is a standard deviation of about 1.5 in the value.", "log₁₀ K of exchange": {"ωB97M-V": -2.8, "PBE0-D3(BJ)": -3.3, "r²SCAN-D4": -3.3, "CCSD(T)": -5.2}, "agreement": "The 4 methods agree in sign, and span 2.4, or 86% of ωB97M-V's value. They share the structures and the model of the water, whose errors aren't in that spread."}, {"model": "with no outer waters", "equation": "[VO₂Cl(H₂O)₃] + Cl⁻ + H⁺ ⇌ [VOCl₂(OH)(H₂O)₂] + H₂O", "known_error": "We found too few measured constants of this sort to check it. As a rough guide, this is the check of our binding constants. Against 553 binding constants that were measured, or follow from measured constants, ωB97M-V's values with no outer waters were 9.3 powers of ten off on average (185% of their mean size), with a mean error of +9.3.", "log₁₀ K of exchange": {"ωB97M-V": 2.2, "PBE0-D3(BJ)": 6.3, "r²SCAN-D4": 5.5, "LC-ωPBE-D3(BJ)": 5.2, "CCSD(T)": 1.4}, "agreement": "The 5 methods agree in sign, and span 4.9, or 223% of ωB97M-V's value. They share the structures and the model of the water, whose errors aren't in that spread.", "in_another_continuum": {"ωB97M-V in C-PCM": -0.1}}], "free_energy's_parts_kJ_per_mol": {"ωB97M-V energy in a vacuum": -1479.5, "ωB97M-V SMD solvation": 313.3, "the protons' cited hydration": 1112.5, "B3LYP-D4 nuclear motion, with spin and symmetry": 41.0, "total with no outer waters": -12.7, "ωB97M-V change to the model with outer waters": 28.7, "total with 12 outer waters": 16.0}, "species": [{"species": "[VO₂Cl(H₂O)₃]", "spin": "singlet", "coordination_number": 6, "shape": "distorted octahedral", "opposite_each_other": ["Cl and H₂O", "H₂O and O", "H₂O and O"], "bonds_to_the_centre": [{"donor": "Cl", "B3LYP-D4_lengths_Å": [2.32], "ωB97M-V_bond_orders": [0.6]}, {"donor": "O", "B3LYP-D4_lengths_Å": [1.609, 1.61], "ωB97M-V_bond_orders": [1.9, 1.89]}, {"donor": "H₂O", "B3LYP-D4_lengths_Å": [2.108, 2.291, 2.329], "ωB97M-V_bond_orders": [0.29, 0.17, 0.15]}], "ωB97M-V_charges_e": {"V": 1.31, "Cl": -0.55, "H₂O, on average": 0.13, "O, on average": -0.58}, "most_positive_proton": {"on": "O", "ωB97M-V_charge_e": 0.443, "B3LYP-D4_bond_length_Å": 0.972}, "ωB97M-V_levels_eV": {"highest filled": -10.284, "lowest empty": -0.135}, "ωB97M-V_dipole_D": 13.92, "ωB97M-V_SMD_solvation_energy_kJ_per_mol": -169.4, "CCSD_T1_diagnostic": 0.0287, "B3LYP-D4_zero_point_energy_kJ_per_mol": 215.9, "symmetry_number": 1, "searched": {"relaxations by the learned potential": 264, "constitutions ranked by DFT": 15, "forms that DFT began to relax": 6}, "other_forms": [{"form": "[VOCl(OH)₂]", "spin": "singlet", "shape": "tetrahedral", "donors": {"Cl": 1, "O": 1, "OH": 2}, "free_energy_above_it_with_no_outer_waters_kJ_per_mol": {"ωB97M-V": -21.8, "PBE0-D3(BJ)": -34.4, "r²SCAN-D4": -25.8, "LC-ωPBE-D3(BJ)": -27.3}}, {"form": "[VO₂Cl(H₂O)₂]", "spin": "singlet", "shape": "trigonal bipyramidal", "donors": {"Cl": 1, "H₂O": 2, "O": 2}, "free_energy_above_it_with_no_outer_waters_kJ_per_mol": {"ωB97M-V": 2.9, "PBE0-D3(BJ)": -1.6, "r²SCAN-D4": 4.3, "LC-ωPBE-D3(BJ)": -1.1}}], "forms_compared_with_outer_waters": {"about": "Each is from its own search, and as DFT left it. Their free energies are by ωB97M-V and the learned potential's vibrations, and are unsure by about 10 kJ/mol. ", "forms": [{"form": "[VO₂Cl(H₂O)₃]", "spin": "singlet", "shape": "octahedral", "donors": {"Cl": 1, "H₂O": 3, "O": 2}, "free_energy_kJ_per_mol": 0}, {"form": "[VOCl(OH)₂]", "spin": "singlet", "shape": "tetrahedral", "donors": {"Cl": 1, "O": 1, "OH": 2}, "free_energy_kJ_per_mol": 3}]}, "its_clusters_with_outer_waters": [{"hydrogen_bonds_given_to_the_outer_waters": 5, "hydrogen_bonds_taken_from_them": 4, "ωB97M-V_charge_on_them_e": 0.2, "B3LYP-D4_bonds_to_the_centre_Å": {"Cl": [2.392], "O": [1.614, 1.62], "H₂O": [2.051, 2.172, 2.309]}, "ωB97M-V_chemical_potential_less_that_with_no_outer_waters_kJ_per_mol": -3.4}]}, {"species": "Cl⁻", "spin": "singlet", "ωB97M-V_most_negative_donor's_charge_e": -1.0, "ωB97M-V_levels_eV": {"highest filled": -8.9, "lowest empty": 2.17}, "ωB97M-V_dipole_D": 0.0, "ωB97M-V_SMD_solvation_energy_kJ_per_mol": -269.7, "CCSD_T1_diagnostic": 0.0066, "B3LYP-D4_zero_point_energy_kJ_per_mol": 0.0, "symmetry_number": 1, "its_clusters_with_outer_waters": [{"hydrogen_bonds_given_to_the_outer_waters": 0, "hydrogen_bonds_taken_from_them": 4, "ωB97M-V_charge_on_them_e": -0.25, "ωB97M-V_chemical_potential_less_that_with_no_outer_waters_kJ_per_mol": -32.2}, {"hydrogen_bonds_given_to_the_outer_waters": 0, "hydrogen_bonds_taken_from_them": 4, "ωB97M-V_charge_on_them_e": -0.27, "ωB97M-V_chemical_potential_less_that_with_no_outer_waters_kJ_per_mol": -30.5}, {"hydrogen_bonds_given_to_the_outer_waters": 0, "hydrogen_bonds_taken_from_them": 4, "ωB97M-V_charge_on_them_e": -0.26, "ωB97M-V_chemical_potential_less_that_with_no_outer_waters_kJ_per_mol": -31.9}]}, {"species": "[VOCl₂(OH)(H₂O)₂]", "spin": "singlet", "coordination_number": 6, "shape": "distorted octahedral", "opposite_each_other": ["Cl and Cl", "H₂O and O", "H₂O and OH"], "bonds_to_the_centre": [{"donor": "Cl", "B3LYP-D4_lengths_Å": [2.31, 2.312], "ωB97M-V_bond_orders": [0.65, 0.65]}, {"donor": "O", "B3LYP-D4_lengths_Å": [1.565], "ωB97M-V_bond_orders": [2.16]}, {"donor": "OH", "B3LYP-D4_lengths_Å": [1.767], "ωB97M-V_bond_orders": [1.11]}, {"donor": "H₂O", "B3LYP-D4_lengths_Å": [2.154, 2.357], "ωB97M-V_bond_orders": [0.27, 0.14]}], "ωB97M-V_charges_e": {"V": 1.31, "Cl, on average": -0.49, "O": -0.35, "H₂O, on average": 0.13, "OH": -0.23}, "most_positive_proton": {"on": "O", "ωB97M-V_charge_e": 0.435, "B3LYP-D4_bond_length_Å": 0.972}, "ωB97M-V_levels_eV": {"highest filled": -10.65, "lowest empty": -1.47}, "ωB97M-V_dipole_D": 10.08, "ωB97M-V_SMD_solvation_energy_kJ_per_mol": -95.0, "CCSD_T1_diagnostic": 0.0291, "B3LYP-D4_zero_point_energy_kJ_per_mol": 180.6, "symmetry_number": 1, "searched": {"relaxations by the learned potential": 264, "constitutions ranked by DFT": 14, "forms that DFT began to relax": 7}, "other_forms": [{"form": "[VOCl₂(OH)]", "spin": "singlet", "shape": "tetrahedral", "donors": {"Cl": 2, "O": 1, "OH": 1}, "free_energy_above_it_with_no_outer_waters_kJ_per_mol": {"ωB97M-V": -2.2, "PBE0-D3(BJ)": -12.3, "r²SCAN-D4": -2.2, "LC-ωPBE-D3(BJ)": -7.2}}, {"form": "[VOCl₂(OH)(H₂O)]", "spin": "singlet", "shape": "square pyramidal", "donors": {"Cl": 2, "OH": 1, "O": 1, "H₂O": 1}, "free_energy_above_it_with_no_outer_waters_kJ_per_mol": {"ωB97M-V": 8.0, "PBE0-D3(BJ)": 2.4, "r²SCAN-D4": 7.7, "LC-ωPBE-D3(BJ)": 4.4}}], "B3LYP-D4_harmonic_wavenumbers_cm⁻¹": "102 109 124 154 167 177 194 195 228 230 266 274 313 329 357 365 462 520 538 667 702 719 1071 1562 1570 3692 3724 3751 3800 3830", "B3LYP-D4_atoms_Å": "V 0.000 0.000 0.000; Cl 0.388 2.175 0.682; Cl -1.270 -1.740 -0.834; O 1.300 -0.223 -0.843; O -1.089 1.051 -1.532; O 0.465 -0.784 1.513; O -1.997 0.386 1.191; H -0.228 -0.757 2.201; H -2.808 -0.006 0.828; H -1.317 1.977 -1.341; H -2.216 1.314 1.378; H -1.904 0.625 -1.849", "its_clusters_with_outer_waters": [{"hydrogen_bonds_given_to_the_outer_waters": 5, "hydrogen_bonds_taken_from_them": 2, "ωB97M-V_charge_on_them_e": 0.33, "B3LYP-D4_bonds_to_the_centre_Å": {"Cl": [2.356, 2.359], "O": [1.577], "OH": [1.738], "H₂O": [2.125, 2.255]}, "ωB97M-V_chemical_potential_less_that_with_no_outer_waters_kJ_per_mol": -8.2}], "the_first_cluster's_B3LYP-D4_atoms_Å": "V 0.000 0.000 0.000; Cl 0.582 2.235 0.467; Cl -0.936 -1.929 -0.983; O 1.469 -0.572 0.038; O 0.133 0.700 -2.002; O -0.557 -0.335 1.612; O -2.071 0.823 -0.344; H -1.485 -0.053 1.928; H -2.531 0.547 -1.174; H -0.236 1.616 -2.129; H -2.215 1.795 -0.297; H -0.303 0.161 -2.716; O -0.989 3.131 -2.485; H -0.332 3.842 -2.509; H -1.578 3.344 -1.718; O -2.712 3.516 -0.399; H -3.677 3.285 -0.416; H -2.484 3.752 0.528; O -1.733 3.808 2.178; H -0.942 3.308 1.898; H -1.393 4.678 2.437; O -2.861 0.388 2.580; H -3.636 0.311 1.968; H -3.086 -0.154 3.351; O -2.735 3.197 -4.649; H -3.572 2.865 -4.254; H -2.105 3.223 -3.892; O -4.987 0.194 0.833; H -4.768 -0.587 0.269; H -5.811 -0.041 1.286; O -1.176 -0.466 -4.064; H -0.944 -1.352 -4.379; H -1.243 0.115 -4.870; O -1.471 1.280 -6.096; H -1.993 1.987 -5.629; H -2.049 0.962 -6.807; O -5.281 2.628 -0.573; H -5.284 2.438 -1.538; H -5.208 1.751 -0.134; O -3.420 0.042 -2.605; H -3.830 -0.753 -2.207; H -2.678 -0.265 -3.180; O -4.197 -1.906 -0.777; H -3.252 -2.105 -0.628; H -4.649 -2.764 -0.778; O -4.960 2.106 -3.314; H -4.454 1.271 -3.128; H -5.721 1.839 -3.851"}], "run_times": ["a search by a learned potential (OrbMol-v2, with a cheap continuum), with single points by B3LYP-D4 in C-PCM water in PySCF, 3 runs (3 to 15 atoms): 18 to 119 s each on 8 vCPUs (AMD EPYC).", "relaxation of the likeliest forms by B3LYP-D4 in C-PCM water, in PySCF, 3 runs (9 to 13 atoms): 68 to 223 s each on 8 vCPUs (AMD EPYC, Intel Xeon).", "a search by a learned potential (OrbMol-v2, with a cheap continuum), with single points and forces by B3LYP-D4 in C-PCM water in PySCF, 2 runs (16 to 18 atoms): 160 to 173 s each on 8 vCPUs (AMD EPYC, Intel Xeon).", "relaxation of the likeliest forms by B3LYP-D4 in C-PCM water, in PySCF (3 atoms): 17 s on 4 vCPUs (AMD EPYC).", "vibrations by B3LYP-D4 in C-PCM water, in PySCF, 5 runs (3 to 10 atoms): 5 to 219 s each on 4 vCPUs (AMD EPYC, Intel Xeon).", "def2-TZVPD single points in PySCF, in four functionals in SMD water, and in ωB97M-V also in C-PCM and a vacuum, 10 runs (1 to 13 atoms): 9 to 361 s each on 4 vCPUs (AMD EPYC).", "vibrations by B3LYP-D4 in C-PCM water, in PySCF, 2 runs (12 to 13 atoms): 135 to 275 s each on 16 vCPUs (AMD EPYC).", "a search for forms with more bound waters by a learned potential (OrbMol-v2, with a cheap continuum), with single points by B3LYP-D4 in C-PCM water in PySCF, 2 runs (15 to 16 atoms): 36 to 41 s each on 8 vCPUs (Intel Xeon).", "a search of outer waters by a learned potential (OrbMol-v2, with a cheap continuum), 7 runs (37 to 49 atoms): 419 to 1,059 s each on 32 vCPUs (AMD EPYC, Intel Xeon).", "relaxation with outer waters by B3LYP-D4 in C-PCM water, in PySCF, 11 runs (37 to 49 atoms): 310 to 1,331 s each on 16 vCPUs (AMD EPYC, Intel Xeon).", "a search of outer waters by a learned potential (OrbMol-v2, with a cheap continuum), with a closed-shell stand-in for the centre, 4 runs (42 to 49 atoms): 711 to 1,187 s each on 32 vCPUs (AMD EPYC).", "def2-TZVPD single points in PySCF, in three functionals in SMD water, 3 runs (43 to 49 atoms): 826 to 1,284 s each on 16 vCPUs (AMD EPYC).", "vibrations with outer waters by B3LYP-D4 in C-PCM water, in PySCF, 7 runs (37 to 49 atoms): 642 to 2,150 s each on 32 vCPUs (AMD EPYC, Intel Xeon).", "single point by B3LYP-D4 in C-PCM water, in PySCF (1 atoms): 11 s on 4 vCPUs (AMD EPYC).", "def2-TZVPD single points in PySCF, in three functionals in SMD water, 3 runs (37 atoms): 535 to 639 s each on 8 vCPUs (AMD EPYC, Intel Xeon)."]}